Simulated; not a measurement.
{"formula": "NdN", "space_group": "Fm-3m", "property": "a lanthanide's 4f levels, the gap with them, and whether a valence holds", "method": {"name": "r²SCAN+U on the 4f shell, starting from the crystal as relaxed in r²SCAN", "program": "our DFT code", "settings": {"U": 5, "valence": 3}, "run_in": "r²SCAN+U, with Nd³⁺ and U = 5 eV", "in_general": "The crystal is recalculated, unmoved, with U on the 4f electrons, their spins usually parallel, without spin–orbit coupling or multiplets. Gaps are mostly too narrow: at U = 5 eV, EuO gets 0.3 eV in its measured cell, against 0.9 measured (Steeneken, arXiv:1203.6771), and less if relaxed without U. Trivalent ions' 4f levels lie too low against anions' states (empty ones by 1.5–2.5 eV in four oxides), widening Ce³⁺'s gaps. Our DFT code or VASP gives the states and their weights on the 4f shell, and our own scripts steer the shell to its valence and read the levels from those weights.", "caveats": ["The U of 5 eV was chosen here among published values, partly by the measured gaps of the lanthanides' sesquioxides, which may have included this crystal.", "Our PAW files hold the 4f electrons of Nd in the core, as those of a trivalent ion, so its 4f moments and levels are left out unless a method treats that shell by name."]}, "notes": ["Which orbitals are filled was chosen by a search in PBEsol+U, which doesn't prove that no filling is lower."], "values": {"band_gap_with_the_4f_electrons_by_r²SCAN+U_in_eV": 0, "position_of_the_highest_filled_4f_level_by_r²SCAN+U_in_eV": -3.8, "position_of_the_lowest_empty_4f_level_by_r²SCAN+U_in_eV": 3.1, "whether_the_4f_shell_keeps_its_valence_in_r²SCAN+U": true}, "structure": {"cell": {"a": 5.156}, "sites": [["Nd", "4a", 0, 0, 0], ["N", "4b", 0.5, 0.5, 0.5]], "relaxed_in": "r²SCAN", "starting_structure": "a measured one from the Crystallography Open Database"}, "notes_on_the_results": {"notes": ["4f levels: our DFT code calculated the crystal again in r²SCAN+U, with U − J = 5 eV on Nd's 4f electrons, which are in the valence, without spin–orbit coupling and without moving an atom. It started Nd as Nd³⁺, 4f³, with all 4f spins parallel.", "The shell keeps that count. Its empty orbitals take 0.14 electrons more, by mixing with the neighbours' states.", "The highest filled 4f level is centred 3.8 eV below the Fermi level, and the lowest empty one 3.1 eV above the Fermi level.", "Band gap with the 4f electrons: none.", "The spin moment on Nd is 2.96 μB, and the net spin moment 3.00 μB per formula unit. By Hund's rules the free ion has an orbital moment too, which is left out here, and which opposes the spin, for J = 9/2 and gJ = 3.27 μB."]}, "run_times": {"this_calculation": ["Our DFT code, r²SCAN+U ground state, after a search of 4f occupations in PBEsol+U (2 atoms, 6×6×6 k-mesh, spin-polarised): 7 s on 16 vCPUs (Intel Xeon)."]}}